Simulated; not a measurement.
{"formula": "MgAs4", "space_group": "P4_12_12", "property": "phonon spectrum", "method": {"name": "harmonic phonons by finite displacements in r²SCAN", "program": "The DFT code for the forces and phonopy 4.13 for the interpolation, with our own scripts for the force constants and sums", "known_error": "In our tests of r²SCAN on insulators without moments, the highest optical frequency at Γ, without any longitudinal shift, was typically 1.3% from the measured one (91 crystals) and the entropy at 298 K 1.2% (62), with nine in ten within about 6 and 4%, but one soft polar mode was 30% too low."}, "notes": ["The force constants are from frozen waves at 6 distinct wavevectors, on a superlattice that is at least 10 Å across.", "The LO–TO splitting is from Born charges and ε∞ found by perturbation theory with r²SCAN.", "The optical frequencies at Γ are without the shift of the longitudinal modes.", "The sums over the modes are given whether or not the crystal survives to each temperature, and leave out anharmonicity and thermal expansion.", "An instability between the calculated wavevectors could be missed, as could a weak one to a uniform strain.", "The Debye temperature is that of a Debye spectrum with the same mean frequency, and can lie far from the usual one, which rests on the sound waves.", "The dispersion's lines are in the reciprocal axes of the conventional cell, and run from Γ up to the wave that doubles the primitive cell. A point with * is interpolated, which is least sure for the lowest branches, and can make a real mode imaginary. At ζ = 0 the longitudinal modes have their shift for that direction.", "The remaining notes are on the crystal's structure and ground state.", "The gap in r²SCAN is typically 20 to 30% too narrow, by our tests."], "values": {"has_imaginary_modes": false, "highest_frequency_cm-1": 300, "optical_frequencies_at_gamma_cm-1": [45, 48, 55, 65, 82, 82, 85, 85, 88, 93, 97, 97, 101, 109, 113, 114, 114, 125, 125, 134, 137, 140, 142, 142, 153, 156, 156, 164, 164, 221, 225, 225, 227, 241, 241, 243, 243, 244, 244, 244, 244, 249, 251, 251, 252, 254, 259, 259, 262, 262, 271, 271, 276, 277, 287, 288, 288], "highest_longitudinal_frequency_at_gamma_cm-1": 300, "frequencies_at_zone_boundary_cm-1": {"Z": [27, 27, 27, 27, 48, 48, 74, 74, 75, 75, 88, 88, 96, 96, 107, 107, 107, 107, 113, 113, 125, 125, 140, 140, 140, 140, 148, 148, 156, 156, 162, 162, 222, 222, 226, 226, 242, 242, 242, 242, 244, 244, 244, 244, 249, 249, 251, 251, 258, 258, 261, 261, 267, 267, 274, 274, 280, 280, 297, 297], "M": [57, 57, 59, 59, 69, 69, 77, 77, 79, 79, 83, 83, 91, 91, 103, 103, 104, 104, 112, 112, 113, 113, 134, 134, 139, 139, 152, 152, 156, 156, 176, 176, 230, 230, 233, 233, 236, 236, 238, 238, 244, 244, 246, 246, 252, 252, 256, 256, 258, 258, 261, 261, 268, 268, 269, 269, 282, 282, 285, 285], "A": [58, 58, 58, 58, 73, 73, 73, 73, 80, 80, 80, 80, 96, 96, 96, 96, 107, 107, 107, 107, 126, 126, 126, 126, 144, 144, 144, 144, 169, 169, 169, 169, 232, 232, 232, 232, 237, 237, 237, 237, 245, 245, 245, 245, 253, 253, 253, 253, 260, 260, 260, 260, 267, 267, 267, 267, 284, 284, 284, 284], "R": [64, 64, 68, 68, 75, 75, 78, 78, 83, 83, 83, 83, 99, 99, 101, 101, 110, 110, 114, 114, 124, 124, 136, 136, 143, 143, 151, 151, 163, 163, 170, 170, 222, 222, 230, 230, 230, 230, 238, 238, 244, 244, 245, 245, 253, 253, 254, 254, 260, 260, 262, 262, 266, 266, 269, 269, 275, 275, 279, 279], "X": [64, 64, 69, 69, 72, 72, 78, 78, 82, 82, 88, 88, 94, 94, 103, 103, 113, 113, 114, 114, 122, 122, 136, 136, 144, 144, 152, 152, 161, 161, 171, 171, 222, 222, 230, 230, 231, 231, 238, 238, 243, 243, 246, 246, 253, 253, 255, 255, 260, 260, 262, 262, 267, 267, 269, 269, 274, 274, 278, 278]}, "dispersion_cm-1": {"(ζ, 0, 0)": {"ζ = 0": [0, 0, 0, 45, 48, 55, 65, 82, 82, 85, 85, 88, 93, 97, 100, 101, 109, 113, 114, 114, 125, 125, 134, 137, 140, 142, 146, 153, 156, 162, 164, 164, 221, 225, 225, 227, 241, 241, 243, 243, 244, 244, 244, 245, 249, 251, 252, 254, 257, 259, 262, 262, 264, 271, 271, 276, 277, 287, 288, 288], "ζ = 1/4*": [36, 40, 55, 56, 59, 62, 68, 82, 85, 88, 88, 93, 94, 97, 100, 100, 104, 113, 115, 119, 122, 123, 129, 137, 138, 144, 154, 155, 160, 164, 164, 167, 222, 223, 225, 227, 238, 239, 239, 241, 242, 243, 245, 247, 251, 252, 253, 254, 259, 261, 261, 263, 264, 269, 269, 275, 275, 280, 280, 282], "ζ = 1/2": [64, 64, 69, 69, 72, 72, 78, 78, 82, 82, 88, 88, 94, 94, 103, 103, 113, 113, 114, 114, 122, 122, 136, 136, 144, 144, 152, 152, 161, 161, 171, 171, 222, 222, 230, 230, 231, 231, 238, 238, 243, 243, 246, 246, 253, 253, 255, 255, 260, 260, 262, 262, 267, 267, 269, 269, 274, 274, 278, 278]}, "(ζ, ζ, 0)": {"ζ = 0": [0, 0, 0, 45, 48, 55, 65, 82, 82, 85, 85, 88, 93, 97, 100, 101, 109, 113, 114, 114, 125, 125, 134, 137, 140, 142, 146, 153, 156, 162, 164, 164, 221, 225, 225, 227, 241, 241, 243, 243, 244, 244, 244, 245, 249, 251, 252, 254, 257, 259, 262, 262, 264, 271, 271, 276, 277, 287, 288, 288], "ζ = 1/4*": [41, 50, 53, 61, 65, 70, 77, 80, 81, 88, 88, 89, 94, 95, 96, 103, 104, 108, 116, 121, 123, 127, 133, 133, 139, 139, 151, 155, 159, 160, 166, 177, 222, 226, 227, 229, 237, 238, 239, 239, 241, 245, 246, 246, 250, 251, 253, 255, 260, 261, 263, 263, 266, 266, 271, 272, 274, 277, 282, 283], "ζ = 1/2": [57, 57, 59, 59, 69, 69, 77, 77, 79, 79, 83, 83, 91, 91, 103, 103, 104, 104, 112, 112, 113, 113, 134, 134, 139, 139, 152, 152, 156, 156, 176, 176, 230, 230, 233, 233, 236, 236, 238, 238, 244, 244, 246, 246, 252, 252, 256, 256, 258, 258, 261, 261, 268, 268, 269, 269, 282, 282, 285, 285]}, "(0, 0, ζ)": {"ζ = 0": [0, 0, 0, 45, 48, 55, 65, 82, 82, 85, 85, 88, 94, 97, 97, 101, 109, 113, 114, 114, 125, 125, 134, 137, 140, 142, 142, 153, 156, 156, 164, 166, 221, 225, 225, 227, 241, 241, 243, 243, 244, 244, 244, 244, 249, 251, 251, 252, 254, 259, 259, 262, 265, 271, 271, 276, 277, 288, 288, 300], "ζ = 1/4*": [14, 14, 24, 39, 40, 64, 68, 69, 81, 82, 88, 88, 94, 97, 102, 103, 109, 111, 113, 116, 119, 131, 134, 139, 140, 141, 144, 152, 154, 159, 161, 165, 221, 224, 226, 227, 241, 242, 243, 243, 244, 244, 244, 244, 249, 250, 251, 252, 255, 259, 260, 262, 265, 269, 272, 276, 278, 283, 293, 299], "ζ = 1/2": [27, 27, 27, 27, 48, 48, 74, 74, 75, 75, 88, 88, 96, 96, 107, 107, 107, 107, 113, 113, 125, 125, 140, 140, 140, 140, 148, 148, 156, 156, 162, 162, 222, 222, 226, 226, 242, 242, 242, 242, 244, 244, 244, 244, 249, 249, 251, 251, 258, 258, 261, 261, 267, 267, 274, 274, 280, 280, 297, 297]}}, "density_of_states": {"bin_width_cm-1": 20, "percent_of_modes": [0, 1, 4, 9, 11, 9, 7, 8, 5, 0, 0, 12, 17, 15, 3]}, "mean_frequency_cm-1": 175, "mean_frequency_by_element_cm-1": {"Mg": 203, "As": 169}, "debye_temperature_of_the_mean_frequency_K": 336, "widest_gap_cm-1": 42, "branch_groups": [{"branches": 32, "range_cm-1": [0, 179], "kinetic_energy_percent": {"As": 84, "Mg": 16}}, {"branches": 28, "range_cm-1": [221, 300], "kinetic_energy_percent": {"As": 76, "Mg": 24}}], "zero_point_energy_meV_per_atom": 32.6, "vibrational_free_energy_meV_per_atom": {"50 K": 32, "100 K": 28, "200 K": 10, "298 K": -20, "600 K": -153, "1000 K": -388}, "vibrational_entropy_J_per_K_mol_atoms": {"50 K": 3.6, "100 K": 11.2, "200 K": 24.1, "298 K": 33.1, "600 K": 49.9, "1000 K": 62.5}, "isochoric_heat_capacity_J_per_K_mol_atoms": {"50 K": 7.0, "100 K": 15.1, "200 K": 21.5, "298 K": 23.3, "600 K": 24.5, "1000 K": 24.8}, "isochoric_specific_heat_at_298_K_J_per_g_K": 0.359, "mean_on_site_force_constant_N_per_m": {"Mg": 66, "As": 152}, "rms_displacement_along_one_axis_at_298_K_Å": {"Mg": 0.123, "As": 0.096}, "rms_displacement_along_one_axis_at_0_K_Å": {"Mg": 0.065, "As": 0.042}, "rms_displacement_by_axis_at_298_K_Å": {"Mg": {"c": 0.107, "perpendicular to c": 0.13}, "As": {"c": 0.094, "perpendicular to c": 0.096}}}, "structure": {"cell": {"a": 5.435, "c": 15.895}, "sites": [["Mg", "4a", 0.1974, 0.1974, 0], ["As", "8b", 0.0205, 0.9007, 0.1251], ["As", "8b", 0.0692, 0.676, 0.7975]], "relaxed_in": "r²SCAN", "starting_structure": "a measured one from the Crystallography Open Database"}, "ground_state": {"method": "r²SCAN", "program": "dft", "energy_above_hull_meV_per_atom": 0, "magnetic_order": "none"}, "notes_on_the_results": {"notes": ["The zone's boundary is listed only where a wave doubles the cell. The softest mode there has 92% of its kinetic energy on As, and moves the atoms mostly perpendicular to c."]}, "run_times": {"this_property": ["r²SCAN single point (20 atoms, 64 k-points): 70 s on 4 vCPUs (AMD EPYC).", "r²SCAN single point, 70 runs: from 20 s (20 atoms, 64 k-points) to 2.2 min (40 atoms, 32 k-points) on 16 vCPUs (AMD EPYC), summing to 95 min.", "r²SCAN DFPT permittivity and Born charges with their ground state (20 atoms, 50 k-points, further k-points of its own for the field's response): 73 s on 16 vCPUs (AMD EPYC).", "phonopy, phonon spectrum and thermal properties from given force constants (20 atoms): 3 s on 4 vCPUs (AMD EPYC).", "phonopy, phonon density of states from given force constants (20 atoms): 2 s on 4 vCPUs (AMD EPYC).", "phonopy, phonon dispersion from given force constants (20 atoms): 2 s on 4 vCPUs (AMD EPYC).", "Together these used 26 vCPU-hours."]}}